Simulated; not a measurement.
{"formula": "K2TlCuBr5", "space_group": "Cmc2_1", "property": "Bader charges", "method": {"name": "r²SCAN+U+rVV10 (U = 3 eV on Cu), with Bader's analysis of the density", "program": "our DFT code", "known_error": "In our tests on over 100 crystals, our DFT code's and VASP's mean charges of an element differed by 0.01 e in the median, and by about 0.3 e at most, in perchlorates, where our DFT code's match a calculation with all the electrons."}, "notes": ["Sites are numbered by element in the order of the structure's list, and are given only where an element's atoms differ by 0.05 e or more.", "A Bader charge is not an oxidation state: in a salt it's usually smaller, and in an alloy it also counts how the atoms share the space.", "Our own script averages the atoms' charges, and gives any maximum of the density on a bond between two like atoms of a non-metal or metalloid to those atoms.", "The values leave out spin–orbit coupling.", "The remaining notes are on the crystal's structure and ground state.", "r²SCAN+U+rVV10 can choose the wrong magnetic order, or give one to a crystal that really has none."], "caution": "The crystal's structure or ground state is in some doubt; see the notes after the results.", "structure": {"cell": {"a": 4.299, "b": 18.604, "c": 13.529}, "sites": [["K", "4a", 0, 0.108, 0], ["K", "4a", 0, 0.1282, 0.3547], ["Tl", "4a", 0, 0.1976, 0.6568], ["Cu", "4a", 0, 0.4534, 0.2776], ["Br", "4a", 0, 0.0341, 0.6864], ["Br", "4a", 0, 0.2872, 1.0033], ["Br", "4a", 0, 0.3202, 0.3186], ["Br", "4a", 0, 0.3533, 0.6767], ["Br", "4a", 0, 0.4876, 0.9345]], "relaxed_in": "r²SCAN+U+rVV10 (U = 3 eV on Cu)", "starting_structure": "a calculated one from the Alexandria database"}, "values": {"mean_charges_e": {"K": 0.84, "Tl": 0.83, "Cu": 0.54, "Br": -0.61}, "charges_of_unlike_sites_e": {"Br1": -0.53, "Br2": -0.6, "Br3": -0.59, "Br4": -0.66, "Br5": -0.69}, "mean_basin_volumes_Å3": {"K": 21.0, "Tl": 26.0, "Cu": 15.6, "Br": 37.4}}, "ground_state": {"method": "r²SCAN+U+rVV10", "program": "our DFT code", "energy_above_hull_meV_per_atom": 38, "magnetic_order": "antiferromagnetic", "kind_of_order_is_decided_in_this_method": false}, "notes_on_the_results": {"notes": ["The remaining notes are on the crystal's structure and ground state.", "The magnetic order is undecided, since the lowest states are too close to rank with confidence.", "Where a spin is spread over several atoms, as here, the gap in r²SCAN+U+rVV10 was mostly from a tenth to nearly all of HSE06's in our tests."]}, "run_times": {"this_property": ["Our DFT code, r²SCAN+U+rVV10 single point with Bader charges (18 atoms, 180 k-points, spin-polarised): 3.2 min on 16 vCPUs (Intel Xeon)."]}}